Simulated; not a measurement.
{"formula": "Rb3AgCd2F9", "space_group": "P-3m1", "property": "Bader charges", "method": {"name": "r²SCAN, with Bader's analysis of the density", "program": "our DFT code", "known_error": "In our tests on over 100 crystals, our DFT code's and VASP's mean charges of an element differed by 0.01 e in the median, and by about 0.3 e at most, in perchlorates, where our DFT code's match a calculation with all the electrons."}, "notes": ["A Bader charge is not an oxidation state: in a salt it's usually smaller, and in an alloy it also counts how the atoms share the space.", "Our own script averages the atoms' charges, and gives any maximum of the density on a bond between two like atoms of a non-metal or metalloid to those atoms.", "Electrons between the atoms, as in an electride, count as an atom's unless the density has a maximum there.", "The remaining notes are on the crystal's structure and ground state.", "Without a U, r²SCAN can turn an insulating oxide or halide with moments into a metal.", "r²SCAN can give a metal moments that are too large, or that the real one lacks, and can choose the wrong order."], "caution": "The crystal's structure or ground state is in some doubt; see the notes after the results.", "structure": {"cell": {"a": 6.222, "c": 7.631}, "sites": [["Rb", "1a", 0, 0, 0], ["Rb", "2d", "1/3", "2/3", 0.3388], ["Ag", "1b", 0, 0, 0.5], ["Cd", "2d", "1/3", "2/3", 0.8337], ["F", "3e", 0.5, 0, 0], ["F", "6i", 0.1676, 0.8324, 0.6663]], "relaxed_in": "r²SCAN", "starting_structure": "a calculated one from the Alexandria database"}, "values": {"mean_charges_e": {"Rb": 0.91, "Ag": 1.22, "Cd": 1.5, "F": -0.77}, "mean_basin_volumes_Å3": {"Rb": 25.5, "Ag": 14.6, "Cd": 13.6, "F": 15.3}}, "ground_state": {"method": "r²SCAN", "program": "our DFT code", "energy_above_hull_meV_per_atom": 27, "magnetic_order": "ferromagnetic", "kind_of_order_is_decided_in_this_method": false}, "notes_on_the_results": {"notes": ["The remaining notes are on the crystal's structure and ground state.", "The magnetic order is undecided, since the lowest states are too close to rank with confidence.", "The Ag ions lie on a symmetry axis and, by a rough count from the net moment, may have their d level partly filled. Uniform strains that split it led to no clearly lower state, but no run started from a Jahn–Teller distortion that alternates from ion to ion. So r²SCAN could have missed a gap that needs such a distortion, or an order of the orbitals or charges.", "The ground state's Fermi level lies about 0.2 eV below a gap of about 2.8 eV, with 1 hole between them for every 15 atoms."]}, "run_times": {"this_property": ["Our DFT code, r²SCAN single point with Bader charges (15 atoms, 486 k-points, spin-polarised): 30 s on 16 vCPUs (Intel Xeon)."]}}